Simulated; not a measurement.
{"formula": "AlAs", "space_group": "F-43m", "property": "a dopant's or impurity's charge states, levels and formation energy", "of": {"defect": "B on Al's site"}, "series": ["Guests on Al's site in AlAs (F-43m)", "B on Al's site in different crystals"], "results": {"r²SCAN": {"method": {"name": "r²SCAN supercell at one k-point, searched from several starting structures in PBEsol, corrected for its size, and set against HSE06's band edges, with the energies of the states that are stable or nearly so from a larger supercell of 128 atoms", "program": "VASP 6.6.1 for the supercells and the alignment of the band edges, and our DFT code for the host's permittivities, gap in HSE06 and competing phases, with our own scripts for the search, the relaxations and the size correction", "known_error": "As it's run here, against 16 measured levels of s and p elements on a site (12 in Si or Ge), this method was 0.09 eV off on average, or 7% of the gap (34% at worst), where guessing mid-gap is 31% off. That passed our mark. It gave no value for 2 more. The tests of the method as it's run here weren't blind: the calculation, and our rules for which values count, were refined after results on those cases had been seen, though nothing was fitted to them. Formation energies were checked only for 8 interstitial 3d metals in Si, and were 0.43 eV (16%) from measured ones on average, and mostly too low.", "formation_energies": "They are VASP's, all shifted by under 0.01 eV, which is our DFT code's difference from it on single points at a charge of 0, each with its own elements. That is because VASP's PAW files here are lighter."}, "values": {"host_band_gap_in_HSE06_eV": 2.09, "stable_charges": [0], "transition_levels": [], "formation_energy_with_fermi_level_at_valence_band_top_eV": {"0": 1.27, "-1": 3.79}, "formation_energy_with_fermi_level_in_mid_gap_eV": 1.27, "growth_for_these_energies": {"favours_the_defect": "most", "chemical_potentials_from_elements_at_0_K_eV": {"B": -0.24, "Al": -1.25}, "in_equilibrium_with": ["elemental As", "solid B₆As from the Materials Project"]}}, "bader_charges": {"method": "Bader's partition of r²SCAN's density in our DFT code, on VASP's structures and spins, in units of e. They are usually much smaller than formal charges.", "by_the_cell's_charge": {"0": {"guest": 0.27, "atom_that_it_replaces": 2.11, "nearest_neighbours": [{"element": "As", "count": 4, "mean_charge": -1.59, "in_the_perfect_crystal": -2.11}]}}}, "second_code": {"method": "Our DFT code repeated the stable states in r²SCAN as single points on VASP's structures and spins, with its own PAW files and its own energies of the elements. It then searched each for a lower electronic state, with the spin free and the atoms held. The structures, the band edges, any change in a larger supercell and any hydrogen-like estimate are taken from the first calculation, so those aren't checked.", "formation_energy_from_the_elements_in_mid_gap": {"VASP_eV": 2.28, "dft_eV": 2.28, "difference_as_percent": 0.0}, "search_by_charge": {"0": "It found no state more than 0.05 eV lower."}}}, "HSE06": {"method": {"name": "HSE06 supercell at one k-point, with the atoms relaxed from where r²SCAN left them after a search in PBEsol, and corrected for its size, with r²SCAN's changes of energy in a larger supercell of 128 atoms", "program": "Our DFT code, after the semilocal runs in VASP 6.6.1, with our own scripts for the search, the relaxations and the size correction", "known_error": "As it's run here, against 18 measured levels of s and p elements on a site (13 in Si or Ge), this method was 0.08 eV off on average, or 9% of the gap (36% at worst), and mostly too high, where guessing mid-gap is 32% off. That passed our mark. The tests of the method as it's run here weren't blind: the calculation, and our rules for which values count, were refined after results on those cases had been seen, though nothing was fitted to them."}, "values": {"host_band_gap_eV": 2.09, "stable_charges": [0], "transition_levels": []}}, "DD-RSH-CAM": {"method": {"name": "DD-RSH-CAM supercell at one k-point, with the atoms relaxed from where r²SCAN left them after a search in PBEsol, and corrected for its size, with r²SCAN's changes of energy in a larger supercell of 128 atoms", "program": "Our DFT code, after the semilocal runs in VASP 6.6.1, with our own scripts for the search, the relaxations and the size correction", "known_error": "As it's run here, against 16 measured levels of s and p elements on a site (13 in Si or Ge), this method was 0.10 eV off on average, or 10% of the gap (42% at worst), and mostly too high, where guessing mid-gap is 31% off. That passed our mark. It gave no value for 2 more. The tests of the method as it's run here weren't blind: the calculation, and our rules for which values count, were refined after results on those cases had been seen, though nothing was fitted to them."}, "values": {"host_band_gap_eV": 2.23, "stable_charges": [0], "transition_levels": []}}}, "agreement": "The functionals r²SCAN, HSE06 and DD-RSH-CAM agree that this defect stays neutral, with no donor or acceptor level. These results aren't independent: the hybrids start from r²SCAN's structures and spins, or from each other's, and try no other charge, and r²SCAN takes HSE06's band edges.", "formation_energy_from_the_elements_in_mid_gap": {"about": "The guest comes from its element at 0 K, and any atom that it replaces returns to its own, so no compound limits their chemical potentials. The Fermi level is in the middle of HSE06's gap, and each method has its own lowest charge there. The elements have r²SCAN's structures and magnetic orders in each method, but for weak moments and moves worth under 0.05 eV, and any change that r²SCAN found in a larger supercell is added in each. Unless it's noted otherwise, the r²SCAN and rev-vdW-DF2 values are VASP's, shifted by our DFT code's difference from it on single points in r²SCAN. The HSE06 value comes from the same code and supercells as its levels, with no dispersion forces. The rev-vdW-DF2 value comes from single points in VASP on r²SCAN's structures and spins, at each charge within 0.5 eV of the lowest in r²SCAN. HSE06's and rev-vdW-DF2's formation energies haven't been checked against measurements.", "r²SCAN": {"program": "VASP, shifted towards our DFT code", "charge": 0, "energy_eV": 2.28}, "HSE06": {"program": "our DFT code", "charge": 0, "energy_eV": 2.25, "by_charge_with_fermi_level_at_valence_band_top_eV": {"0": 2.25}}, "rev-vdW-DF2": {"program": "VASP, shifted towards our DFT code", "charge": 0, "energy_eV": 1.93}, "agreement": {"on_the_sign": "they agree", "spread_eV": 0.35, "spread_as_percent_of_the_mean_size": 16}}, "explaining_quantities": {"about": "These are for the first supercell, and the charges that came out stable, except those whose energy is only an estimate. Each functional relaxes from the last one's structure, and stops once it's predicted to gain under 8 meV more (16 in r²SCAN, after its first step), so distances may be a few hundredths of an Å off its own minimum, or still the last one's. One k-point can split bonds that should be equal, by as much as 6% for a soft centre in a narrow gap, and so a splitting of that size doesn't show a real distortion. A guest's move off its site may be false too. Orbitals are Kohn–Sham ones at the supercell's one k-point, which misses the band edges, and count from that functional's own valence-band top with no correction for the cell's charge, so they aren't transition levels. The nearest atoms needn't all be bonded.", "host_band_edges_on_r²SCAN's_structure_with_the_mean_potentials_aligned": {"r²SCAN": {"valence_band_top_eV": 0.0, "conduction_band_bottom_eV": 1.81}, "HSE06": {"valence_band_top_eV": -0.24, "conduction_band_bottom_eV": 1.85}}, "host_static_permittivity_in_r²SCAN_principal_values": [10.2, 10.2, 10.2], "r²SCAN": {"moments_and_shares": "within VASP's atomic spheres", "nearest_atoms_of_the_replaced_atom_Å": {"As": [2.46, 2.46, 2.46, 2.46]}, "by_charge": {"0": {"nearest_atoms_Å": {"As": [2.19, 2.19, 2.2, 2.2]}, "guest_off_its_site_Å": 0.01, "largest_move_of_a_host_atom_Å": 0.27, "the_cell's_moment_μB": 0, "highest_filled_orbital": {"eV": -0.05, "percent_on_the_guest": 1}, "lowest_empty_orbital": {"eV": 2.24, "percent_on_the_guest": 23}}}}, "HSE06": {"moments_and_shares": "Hirshfeld's and Voronoi's, in our DFT code", "nearest_atoms_of_the_replaced_atom_Å": {"As": [2.46, 2.46, 2.46, 2.46]}, "by_charge": {"0": {"nearest_atoms_Å": {"As": [2.19, 2.19, 2.19, 2.19]}, "guest_off_its_site_Å": 0.02, "largest_move_of_a_host_atom_Å": 0.28, "the_cell's_moment_μB": 0, "highest_filled_orbital": {"eV": -0.1, "percent_on_the_guest": 1}, "lowest_empty_orbital": {"eV": 2.56, "percent_on_the_guest": 8}}}}, "DD-RSH-CAM": {"moments_and_shares": "Hirshfeld's and Voronoi's, in our DFT code", "nearest_atoms_of_the_replaced_atom_Å": {"As": [2.46, 2.46, 2.46, 2.46]}, "by_charge": {"0": {"nearest_atoms_Å": {"As": [2.19, 2.19, 2.19, 2.19]}, "guest_off_its_site_Å": 0.02, "largest_move_of_a_host_atom_Å": 0.28, "the_cell's_moment_μB": 0, "highest_filled_orbital": {"eV": -0.1, "percent_on_the_guest": 1}, "lowest_empty_orbital": {"eV": 2.7, "percent_on_the_guest": 8}}}}}, "structure": {"host": {"relaxed_in": "r²SCAN", "relaxed_by": "our DFT code", "cell": {"a": 5.679}, "sites": [["Al", "4a", 0, 0, 0], ["As", "4c", 0.25, 0.25, 0.25]], "starting_structure": "a measured one from the Crystallography Open Database"}, "defect_in_r²SCAN": {"supercell_vectors_Å": [[-8.518, 0.0, 8.518], [0.0, 8.518, 8.518], [-8.518, 8.518, 0.0]], "the_16_nearest_atoms_from_the_guest_by_charge_Å": {"0": [["As", 1.27, -1.25, -1.27], ["As", -1.27, -1.25, 1.27], ["As", 1.26, 1.28, 1.26], ["As", -1.26, 1.28, -1.26], ["Al", 2.8, -2.79, 0.0], ["Al", 0.01, -2.79, 2.8], ["Al", -2.8, -2.79, -0.01], ["Al", -0.01, -2.79, -2.8], ["Al", 2.8, 0.0, 2.8], ["Al", -2.8, 0.02, 2.8], ["Al", -2.8, 0.0, -2.8], ["Al", 2.8, 0.02, -2.8], ["Al", -0.01, 2.81, 2.8], ["Al", 2.8, 2.81, -0.01], ["Al", -2.8, 2.81, 0.01], ["Al", 0.01, 2.81, -2.8]]}}}, "notes": {"on all the methods": ["Charges from +2 to −2 were calculated, in a supercell of 54 atoms whose images lie 12.0 Å apart. There, at one mean-value k-point, away from Γ, VASP relaxed 22 defect structures with PBEsol, and then, with r²SCAN, the best at each charge that the defect held. A relaxation stops, often at its first step in the second functional, once it is predicted to gain under 4 meV more in the first or 8 meV in the second (16 after its first step), and that gain is counted. One that runs out of steps may have up to 50 meV left. The size correction (after Kumagai and Oba) uses a static permittivity of 10.3. Of the structures in PBEsol, 8 began from random distortions, at charges of 0 and −1. Where PBEsol left other forms near the best there, the lowest few were relaxed in r²SCAN too. That stage found no clearly lower state that is counted.", "At a charge of 0, it has 4 As at 2.19 Å, where Al had 4 As at 2.46 Å.", "An electron that might trap itself beside it wasn't sought.", "Only the nearest neighbours are listed, so longer bonds may be left out.", "Every value leaves out spin–orbit coupling, which in r²SCAN narrows the host's gap by 0.09 eV (5%).", "The host was relaxed with its symmetry kept. On a coarser k-mesh that both codes took, VASP's gap with the supercell's PAW files differs from our DFT code's in HSE06 by +0.011 eV (+0.5%), and in DD-RSH-CAM by +0.055 eV (+2.5%). The conduction-band bottom is set by our DFT code's gap, so depths below it from VASP's cells would change by as much against VASP's own.", "DD-RSH-CAM's share of exact exchange comes from the electronic permittivity in r²SCAN, and wasn't made self-consistent. Fitted to the screening in the random-phase approximation on r²SCAN's bands, its inverse range is 1.19 Å⁻¹.", "The search can still miss a lower structure. In 91 settled defects of a random sample, twelve further random starting structures at each charge that they held lowered the least energy at some Fermi level by over 0.1 eV in 11, in r²SCAN's first supercell. The median of those falls was 0.4 eV (17% of the gap), and the largest 1.9 eV. Counting unstable charges too, 27 of 424 states fell by over 0.1 eV. This record's values include no such further random structures.", "To scale any error here, 0.1 eV is 4.8% of this crystal's gap in HSE06. The tests and other runs of ours that the methods' notes cite mostly used earlier builds of the programs."], "on r²SCAN": ["Aligned by the mean electrostatic potential, HSE06's valence-band top lies 0.24 eV below r²SCAN's, and its conduction-band bottom 0.05 eV above r²SCAN's, whose gap is 1.81 eV with the supercell's settings. Unless it is said below, a deep level stays put while those edges move, so its depth changes by that edge's shift.", "With r²SCAN, VASP also relaxed the states that are stable or nearly so in a larger supercell, of 128 atoms whose images lie 16.1 Å apart, and corrected them likewise. That changed their energies by −0.10 eV at 0. The results include those changes, while the structures are the first cell's. Any other charge takes the change of the nearest one that was repeated. Counting from the valence-band top, the first cell alone gave no level in the gap. A still larger cell might move the formation energy by up to as much again, either way.", "The defect is neutral at every Fermi level, with no level in the gap. No negative state was found to be stable in the gap (though the crossing (0/−1) lies only 0.43 eV inside the conduction band).", "With the Fermi level at the valence-band top, the formation energy is 6.87 eV at a charge of −2. By these runs that charge is never stable, and in a larger cell the defect may not keep it.", "The chemical potentials rest on energies at 0 K in r²SCAN, by our DFT code, of the elements, the host and any competing phases, each relaxed within its symmetry and searched for lower magnetic states in small cells. Those phases were picked from lists of known and predicted crystals by earlier calculations and learned potentials' estimates, so one may have been missed. Unmeasured cells that seem to be only the host with a little of the guest weren't counted."], "on HSE06": ["Our DFT code then relaxed the perfect cell and three of the defect's structures in HSE06, on the same lattice. The perfect cell's atoms hardly moved. The valence-band top is the perfect cell's highest level, moved by HSE06's step from its k-point to the true top, and the gap of 2.1 eV is HSE06's by our DFT code.", "At each structure's end our DFT code searched for a lower electronic state, with the net spin free. The atoms were held in that search, so it can miss a state that is lower only once they have moved. For the states that count it found none more than 0.03 eV lower.", "With r²SCAN, VASP also relaxed the states that are stable or nearly so in a larger supercell, of 128 atoms whose images lie 16.1 Å apart, and corrected them likewise. That changed their energies by −0.10 eV at 0. HSE06 wasn't run in that cell, and its energies at those charges are given the same changes. Any other charge takes the change of the nearest one that was repeated.", "The defect is neutral at every Fermi level, with no level found in the gap. No positive state was found to be stable in the gap. No negative state was found to be stable in the gap (though the crossing (0/−1) lies only 0.44 eV inside the conduction band).", "Counting from the valence-band top, the study from r²SCAN's energies, in the same gap, has no level in the gap.", "The defect's own relaxation in HSE06 gained 0.00 eV at 0, 0.00 eV at −1 and 0.00 eV at −2."], "on DD-RSH-CAM": ["Our DFT code then relaxed the perfect cell and three of the defect's structures in DD-RSH-CAM, on the same lattice. The perfect cell's atoms hardly moved. The valence-band top is the perfect cell's highest level, moved by DD-RSH-CAM's step from its k-point to the true top, and the gap of 2.2 eV is DD-RSH-CAM's by our DFT code. DD-RSH-CAM's share of exact exchange falls from 100% at short range to 12% at long range, which is the inverse of the crystal's electronic permittivity, and is half way between at 0.4 Å.", "At each structure's end our DFT code searched for a lower electronic state, with the net spin free. The atoms were held in that search, so it can miss a state that is lower only once they have moved. For the states that count it found none more than 0.03 eV lower.", "With r²SCAN, VASP also relaxed the states that are stable or nearly so in a larger supercell, of 128 atoms whose images lie 16.1 Å apart, and corrected them likewise. That changed their energies by −0.10 eV at 0. DD-RSH-CAM wasn't run in that cell, and its energies at those charges are given the same changes. Any other charge takes the change of the nearest one that was repeated.", "The defect is neutral at every Fermi level, with no level found in the gap. No positive state was found to be stable in the gap. No negative state was found to be stable in the gap (though the crossing (0/−1) lies only 0.34 eV inside the conduction band).", "Counting from the valence-band top, the study from r²SCAN's energies, in HSE06's gap of 2.1 eV, has no level in the gap.", "The defect's own relaxation in DD-RSH-CAM gained 0.00 eV at 0, 0.00 eV at −1 and 0.00 eV at −2."]}, "run_times": ["HSE06 single point, with a search for lower states, in our DFT code (54 atoms): 133 s on 8 vCPUs (AMD EPYC).", "HSE06 relaxation, with a search for lower states, in our DFT code, 4 runs (54 atoms): 56 to 334 s each on 8 vCPUs (AMD EPYC).", "HSE06 band edges of the host in our DFT code (2 atoms): 4 s on 16 vCPUs (AMD EPYC).", "DD-RSH-CAM single point, with a search for lower states, in our DFT code (54 atoms): 137 s on 8 vCPUs (AMD EPYC).", "DD-RSH-CAM relaxation, with a search for lower states, in our DFT code, 4 runs (54 atoms): 70 to 538 s each on 8 vCPUs (AMD EPYC, Intel Xeon).", "DD-RSH-CAM band edges of the host in our DFT code (2 atoms): 8 s on 16 vCPUs (AMD EPYC).", "HSE06 single point of a reference in our DFT code, 2 runs (1 to 12 atoms): 11 to 18 s each on 8 vCPUs (AMD EPYC).", "r²SCAN single point, with a search for lower states, in our DFT code, 2 runs (54 atoms): 31 s each on 8 vCPUs (AMD EPYC).", "r²SCAN single point of a reference in our DFT code, 2 runs (1 to 12 atoms): 2 to 3 s each on 8 vCPUs (AMD EPYC)."]}